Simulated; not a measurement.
{"formula": "Sn4S5", "space_group": "I4/m", "property": "lattice thermal conductivity", "of": {"temperature_K": 600}, "method": {"name": "the phonons' Boltzmann equation with three-phonon, four-phonon and isotope scattering but none by electrons, and wave-like tunnelling between branches, on forces from r²SCAN+rVV10", "program": "The DFT code, phono3py 4.13 and FourPhonon 1.3, with our own scripts for the force constants", "known_error": "In our tests near 300 K, some in PBEsol, crystals that were too anharmonic for this method or had imaginary modes came out at 0.3 to 4 times the measured value."}, "notes": ["An element's sites are numbered in the order in which the structure lists them.", "The supercells' electrons are smeared by 0.2 eV, which weakens any anomaly that comes from the Fermi surface.", "Wavevectors q are in the reciprocal axes of the conventional cell.", "The values leave out spin–orbit coupling."], "caution": "Some of these results are doubtful; see the notes after them.", "structure": {"cell": {"a": 8.82, "c": 5.563}, "sites": [["Sn", "8h", 0.0942, 0.2928, 0], ["S", "2a", 0, 0, 0], ["S", "8h", 0.191, 0.5992, 0]], "relaxed_in": "r²SCAN+rVV10", "starting_structure": "a calculated one from the Alexandria database"}, "values": {"conductivity_W_per_m_K": null}, "ground_state": {"method": "r²SCAN+rVV10", "program": "dft", "energy_above_hull_meV_per_atom": 105, "magnetic_order": "none"}, "notes_on_the_results": {"notes": ["The conductivity isn't settled, since in displacements as large as thermal motion's at 600 K the cubic forces are 37.6% of the harmonic ones, and we trust force constants of the lattice at rest only up to 30%. The fitted force constants give no imaginary phonon.", "Its phonons' widths are on average 26.7% of their frequencies, counting none as over 100%, where we trust this perturbation theory only up to 8%. The solution itself came to 0.65 W/(m K), as a mean over directions. That and the figures below may be far off, and count as no values. In our tests, crystals that were too anharmonic mostly came out at 0.4 to 0.9 times their measured conductivities, but CuI at 4 times. The force constants were fitted to the forces in 132 randomly displaced supercells, without the long-range forces of Born charges, which need a gap.", "By direction, the solution came to 0.65 W/(m K) in the plane of a and b, and 0.64 along c.", "In r²SCAN+rVV10 the crystal has no gap, or one of under 0.1 eV. Heat that electrons carry, which is most of a good metal's, is left out, and so is their scattering of phonons. In our test, InAs, InSb and black phosphorus, whose calculated gaps are under 0.1 eV, came within 13% of their measured conductivities. Cu, TiC and θ-TaN came within 15% of the lattice's part in published calculations that have that scattering, but W was 4 times as high. Al was about 2 to 3.5 times as high as published even without it. TiN, HfN, TaC and NbC, which were checked for their high values, were 4 to 9 times as high as published lattice parts.", "The heat capacity is 1.71 MJ/(m³ K). In displacements as large as classical thermal motion's, the cubic forces are 38% of the harmonic ones. The strongest bonds set that figure, which says little of a loosely held atom. Over all the modes, most of which carry little heat, the phonons' widths are on average 26.7% of their frequencies. Four-phonon collisions make 18% of the scattering of those that carry the heat.", "Half of the heat is carried by phonons below 39 cm⁻¹, and nine tenths below 158, in a spectrum that reaches 221. Half is carried by free paths of over 2.5 nm, in modes that hold 1.5% of the heat capacity. Half is carried by phonons that are faster than 1.8 km/s, and half by those that live longer than 1.3 ps. These medians follow whichever modes still carry the heat, so more scattering can raise them.", "By frequency, in steps of 20 cm⁻¹ from zero, the shares of the heat are 22, 29, 18, 7, 4, 4, 2, 4 and 5%, with 5% above 180. By branch, counted from the lowest at each wavevector, the first 6 carry 34, 23, 14, 2, 1 and 1%, and the other 21 together 25%.", "These are the 8 modes with the largest shares of the heat on this mesh of 1,078 wavevectors, each with its number of equivalent wavevectors, its frequency, speed and lifetime, and their joint share: branch 2 at q = (1/7, 0, 0), ×4, 11 cm⁻¹, 3.0 km/s, 11 ps, 4.6%; branch 1 at q = (1/7, 0, 0), ×4, 10 cm⁻¹, 1.8 km/s, 30 ps, 4.3%; branch 1 at q = (1/7, 0, 1/11), ×8, 14 cm⁻¹, 2.4 km/s, 8.3 ps, 3.7%; branch 3 at q = (1/7, 0, 1/11), ×8, 31 cm⁻¹, 4.0 km/s, 1.9 ps, 2.4%; branch 1 at q = (1/7, 1/7, 0), ×4, 13 cm⁻¹, 1.8 km/s, 17 ps, 2.0%; branch 3 at q = (1/7, 0, 0), ×4, 24 cm⁻¹, 4.5 km/s, 2.1 ps, 1.9%; branch 1 at q = (0, 0, 1/11), ×2, 9 cm⁻¹, 1.7 km/s, 23 ps, 1.6%; branch 2 at q = (0, 0, 1/11), ×2, 9 cm⁻¹, 1.7 km/s, 23 ps, 1.6%. The modes nearest Γ also stand for the longer waves that the mesh misses, so their shares, and those of the lowest frequencies, depend on the mesh. The four-phonon rates are sampled at random, so the lifetime and share of a mode that is scattered mostly that way can be far off.", "It would be 12% higher without four-phonon scattering, the same with one isotope of each element, and 1% lower by relaxation times, which treat every collision as resisting the flow. Tunnelling between modes gives 55% of it, or 0.35 W/(m K), which is left out of the shares of the heat above. Our own correction for the longest sound waves, which phono3py's mesh samples poorly, gives 5% of the conductivity. In grains of 100 nm, whose walls scatter every phonon, it is 0.62 W/(m K), or 95% as much. Of the heat in those grains, tunnelling aside, half is carried below 42 cm⁻¹ and nine tenths below 162, and the lowest three branches carry 68%. Tunnelling isn't calculated again for the mean values without four-phonon scattering, with one isotope of each element and in grains, but is held at 0.35 W/(m K).", "By the fitted force constants, the lowest optical mode at Γ is 68 cm⁻¹, moving the atoms mostly along c, with 100% of its kinetic energy on Sn; and the lowest mode of the waves that double the cell, at q = (1/2, 1/2, 0), is 38 cm⁻¹, moving the atoms mostly along c, with 83% of its kinetic energy on Sn and 17% on S (17% on S2). Under 40 cm⁻¹ the fit can be off by tens of cm⁻¹, and can hide a weak instability.", "At 600 K its phonons are strongly damped. Heat then also shifts their frequencies, which is left out, and can change the value by a third or more.", "A separate calculation of its harmonic spectrum, by frozen waves, found no imaginary mode at its own wavevectors."]}, "run_times": {"this_property": ["Drawing of randomly displaced supercells: 2 s on 4 vCPUs (AMD EPYC).", "r²SCAN+rVV10 single point, 136 runs: from 10 s (27 atoms, 3×3×3 k-mesh) to 61 s (45 atoms, 4×4×4 k-mesh) on 16 vCPUs (AMD EPYC), summing to 51 min.", "phono3py and FourPhonon, phonon Boltzmann transport with three-phonon scattering and randomly sampled four-phonon processes, after a fit of force constants to given forces (9 atoms, 1,078 three-phonon q-points): 3.5 min on 16 vCPUs (AMD EPYC).", "Together these used 14 vCPU-hours."]}}